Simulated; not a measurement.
{"formula": "As2S3", "space_group": "P2_1/c", "property": "sound speeds, the Debye temperature, and rough estimates of the thermal conductivity", "method": {"name": "Christoffel's equation for sound, starting from the crystal as relaxed in r²SCAN+rVV10", "program": "dft", "run_in": "r²SCAN+rVV10", "by_quantity": ["Debye temperature, longitudinal speed of sound, transverse speed of sound: r²SCAN+rVV10, from the elastic constants"], "in_general": "The elastic constants, from strained cells in the ground state's own method, give the speeds and the Debye temperature. Cahill's model gives the conductivity of a glass, and Slack's formula a rough one for the crystal, with no scattering calculated and the anharmonicity guessed from Poisson's ratio. In our test on 51 measured crystals, with r²SCAN's elastic constants, Slack's was typically off by a factor of 2.6, either way. The ground state's own program gives the stresses. Our own scripts fit the elastic constants to them, and apply the published formulas."}, "values": {"longitudinal_sound_speed_of_a_polycrystal_in_km/s": 3.37, "shear_sound_speed_of_a_polycrystal_in_km/s": 2.01, "Debye_mean_of_the_sound_speeds_in_km/s": 2.04, "highest_sound_speed_in_any_direction_in_km/s": 5.57, "lowest_sound_speed_in_any_direction_in_km/s": 1.16, "acoustic_impedance_of_a_polycrystal_in_MRayl": 11.7, "Debye_temperature_from_the_elastic_constants_in_K": 212, "least_lattice_thermal_conductivity_at_300_K_by_Cahill's_model_in_W/(m_K)": 0.48, "lattice_thermal_conductivity_at_300_K_by_Slack's_formula_in_W/(m_K)": 1.0}, "structure": {"cell": {"a": 4.28, "b": 9.634, "c": 12.196, "beta": 110.06}, "sites": [["As", "4e", 0.0988, 0.3074, 0.2342], ["As", "4e", 0.3759, 0.179, 0.0129], ["S", "4e", 0.0572, 0.706, 0.1224], ["S", "4e", 0.1669, 0.1027, 0.1516], ["S", "4e", 0.3868, 0.6222, 0.9006]], "relaxed_in": "r²SCAN+rVV10", "starting_structure": "a measured one from the Crystallography Open Database"}, "notes_on_the_results": {"notes": ["Sound, from the elastic constants by the DFT code's r²SCAN+rVV10: in a polycrystal 3.37 km/s lengthwise and 2.01 in shear, from a bulk modulus of 20.8 GPa, a shear modulus of 13.9 GPa and a density of 3.46 g/cm³. Its acoustic impedance is 11.7 MRayl.", "The three waves' speeds in km/s are 2.88, 2.71 and 1.21 along a; 2.88, 1.94 and 1.16 along b; 5.42, 2.69 and 1.74 along c. Over all directions they range from 1.16 to 5.57.", "Debye temperature: 212 K, from a mean speed of 2.04 km/s, which is over the single crystal's directions and weights the slowest waves most.", "Cahill's model gives 0.48 W/(m K) at 300 K for the conductivity that its lattice would have as a glass, which is roughly the least that it could have.", "Slack's formula gives 1 W/(m K) at 300 K, for 20 atoms in the primitive cell and a Grüneisen parameter of 1.39, which is only guessed from Poisson's ratio, 0.23. No scattering of phonons was calculated."]}, "run_times": {"this_calculation": ["r²SCAN+rVV10 relaxation in a fixed cell for the elastic constants, 9 runs (20 atoms, 40 k-points): from 14 s (1 step) to 3.5 min (5 steps) on 16 vCPUs (Intel Xeon), summing to 19 min."]}}